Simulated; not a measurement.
{"formula": "Lu2Ni3B6", "space_group": "Cmmm", "property": "optical response and colour of a metal", "method": {"name": "r²SCAN", "program": "dft", "known_error": "In our tests on 21 metals, its reflectance near 633 nm missed the measured one by 4 percentage points in the median, but by 19 to 28 in copper, TiN and AuAl₂, and in an earlier test by 38 in VN."}, "notes": ["The spectrum is that of independent particles, without local fields or spin–orbit coupling. The free electrons' damping isn't calculated, but taken as 0.1 eV. The transitions between bands are smeared by 0.1 eV, and their lifetimes, which would smooth peaks and dips, are left out.", "A reflectance is a flat surface's at normal incidence, and the colour is that of its mirror reflection in daylight. They and ε are means over polarisations. The film is free-standing and has that mean ε, and the sunlight is AM1.5G. The sphere is far smaller than the wavelength, and a value for a range is a mean over photon energy.", "These are the figures of the magnetic order that is given, and can change much with that order. The plasma energy and colour can be far off if the moments are false.", "The lowest plasmon is taken as the first energy at which ε₁ rises through zero with an ε₂ under 2, or under 5 if that zero is sharp. The strongest peak of energy loss can lie far higher. Over 8 eV ε₁ often grazes zero, so the plasmon can be many eV wide, and another zero could have counted. Its energy hasn't been tested against measurement."], "caution": "The crystal's structure or ground state is in some doubt; see the notes after the results.", "values": {"unscreened_plasma_energy_of_free_electrons_eV": 3.42, "least_unscreened_plasma_energy_over_polarisations_eV": 2.79, "polarisation_of_plasmon_and_onset": "along c", "lowest_plasmon_eV": 19.53, "interband_onset_eV": null, "reflectance_percent": {"450 nm": 49, "550 nm": 53, "633 nm": 59, "650 nm": 59}, "permittivity_at_633_nm": {"ε1": -4.9, "ε2": 20}, "interband_ε2": {"0.5 eV": 45, "0.75 eV": 37, "1 eV": 33, "1.25 eV": 35, "1.5 eV": 30, "2 eV": 19, "3 eV": 12, "5 eV": 6.1}, "plasmonic_quality_−ε1/ε2_at_633_nm": 0.24, "colour_CIELAB": {"L*": 78, "a*": 4, "b*": 5, "C*": 6}, "sunlight_absorbed_by_an_opaque_piece_percent": 43, "daylight_through_a_10_nm_film_percent": 28, "width_of_hyperbolic_range_eV": 0.0, "absorption_of_a_small_sphere_in_water_um2_per_um3": {"400 to 700 nm": 18, "700 to 1350 nm": 4.4}, "mean_interband_ε2_from_800_to_2500_nm": 36}, "structure": {"cell": {"a": 7.598, "b": 8.557, "c": 3.401}, "sites": [["Lu", "4i", 0, 0.2239, 0], ["Ni", "2c", 0.5, 0, 0.5], ["Ni", "4g", 0.2737, 0, 0], ["B", "4h", 0.1125, 0, 0.5], ["B", "8q", 0.2331, 0.3497, 0.5]], "relaxed_in": "r²SCAN", "starting_structure": "a measured one from the Crystallography Open Database"}, "ground_state": {"method": "r²SCAN", "program": "dft", "energy_above_hull_meV_per_atom": 0, "magnetic_order": "ferromagnetic", "kind_of_order_is_decided_in_this_method": false}, "notes_on_the_results": {"notes": ["The free electrons' plasma energy is 3.42 eV (2.8 along a, 3.6 along b and 3.7 along c). The plasmon is given for light polarised along c, where the crystal conducts best. That polarisation's ε₁ first rises through zero at 0.68 eV, but with an ε₂ of 28 that is too damped to count as a plasmon. The lowest zero that is sharp, or has little loss, is the plasmon at 19.53 eV.", "For light polarised along c, the ε₂ of the transitions between bands is already over 1 at 0.3 eV, the lowest energy that is looked at, so no onset is given. A clear window, in which it stays under 1 just above the plasmon, is looked for only where the plasmon lies under 5 eV.", "At 633 nm, depending on the polarisation, it reflects 61% along a, 60% along b and 56% along c, a contrast of 4 points by the unrounded values.", "The absorption of a small sphere of it in water has no strong, clear peak between 0.5 and 5 eV, but rises to 52 μm² per μm³ by 5 eV. The sphere's plasmon needs ε₁ near −3.5 and a small ε₂.", "From 0.69 eV to 1.59 eV, ε₁ is negative for one polarisation and positive for another, and that is the widest of several such stretches. But to count as hyperbolic it has to be larger in size than ε₂ in both, and no such range is 0.05 eV wide. Within that stretch it comes nearest at 1.40 eV, where ε is 7.8 + 36i along a, −5.5 + 29i along b and −1.1 + 31i along c.", "The remaining notes are on the crystal's structure and ground state.", "The magnetic order is undecided, since the lowest states are too close to rank with confidence. DFT often gives a metal weak moments that the real one lacks, so this one's may not be real."]}, "run_times": {"this_property": ["r²SCAN single point with independent-particle optics (11 atoms, 960 k-points, 63 empty bands, spin-polarised): 24 min on 16 vCPUs (AMD EPYC)."]}}